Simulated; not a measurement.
{"series": "On chlorides, heavier halides and chlorinated surfaces, a metal atom takes 1 NMe₂ in exchange for the surface's halide", "what_changes": "the surface", "about": "These values are gathered from the members' own records, and the series may have further members that aren't given here. A pair of members is compared in the methods that have both. The methods disagree on it if two put it in opposite orders, each by more than any stated margin, and it's otherwise too close to tell if one is within that margin. Signs are counted likewise. A percentage is null where the mean size is within the margin. Agreement between methods doesn't show that they're right.", "quantities": [{"quantity": "the energy to take up the last ligand from its acid, in eV"}, {"quantity": "the energy for the atom to leave with its ligands, in eV"}, {"quantity": "the energy of the whole removal from this site, in eV"}, {"quantity": "the energy of the whole removal from the bulk crystal, in eV", "methods_and_checks": ["A model of a step in thermal atomic layer etching. Materials and reagents are varied systematically, so this pair needn't be a known or workable etch. Each value is the energy of its equation's right side less the left, so a large positive one is a very unfavourable step. What isn't in square brackets is a gas. Each gas is the one written molecule, though some would condense or form dimers, as those of Al and Ga do strongly. Plane-wave PAW DFT, with no zero-point terms. Learned potentials proposed the structures, r²SCAN+rVV10 converged them, and any other method is a single point on those. RPBE has no dispersion term, so can put a state that dispersion binds, as it does a large adsorbed molecule, far too high. This sort missed our check against the temperatures at which chlorosilanes and TiCl₄ begin to etch fluoride powders, which tests only an order. Over 17 cases, the energy of an atom's whole removal from one flat face in r²SCAN+rVV10 put 28 of 38 like pairs (74%) in the measured order, where the mark was 75% and chance gives 50%. Those cases rest on seven slabs, and no other ligand or sort of surface was tested. With two or more ligands on the atom, one search alone can miss a far lower form. "], "members": [{"member": "AgCl(100)", "note": "[Ag's share of the crystal] + HNMe₂ → Ag(NMe₂) + HCl. It doesn't depend on the face. Its own record lists a doubt.", "r²SCAN+rVV10": 4.14, "HSE06-D3(BJ)": 4.2, "rev-vdW-DF2": 3.49, "RPBE": 2.6, "ωB97M-V": 4.25}, {"member": "CoCl₂(10-14)", "note": "[Co's share of the crystal] + HNMe₂ → CoCl(NMe₂) + HCl. It doesn't depend on the face.", "r²SCAN+rVV10": 3.14, "HSE06-D3(BJ)": 3.36, "rev-vdW-DF2": 2.6, "RPBE": 1.58, "ωB97M-V": 3.46}, {"member": "CoCl₂(10-14) with one added CoCl₂ unit", "note": "[Co's share of the crystal] + HNMe₂ → CoCl(NMe₂) + HCl. It doesn't depend on the face.", "r²SCAN+rVV10": 3.14, "HSE06-D3(BJ)": 3.36, "rev-vdW-DF2": 2.6, "RPBE": 1.58, "ωB97M-V": 3.46}, {"member": "CuCl(110)", "note": "[Cu's share of the crystal] + HNMe₂ → Cu(NMe₂) + HCl. It doesn't depend on the face. Its own record lists a doubt.", "r²SCAN+rVV10": 4.07, "HSE06-D3(BJ)": 4.19, "rev-vdW-DF2": 3.48, "RPBE": 2.72, "ωB97M-V": 4.02}, {"member": "CuCl₂(001)", "note": "[Cu's share of the crystal] + HNMe₂ → CuCl(NMe₂) + HCl. It doesn't depend on the face.", "r²SCAN+rVV10": 2.01, "HSE06-D3(BJ)": 2.21, "rev-vdW-DF2": 1.53, "RPBE": 0.6}, {"member": "CuI(110)", "note": "[Cu's share of the crystal] + HNMe₂ → Cu(NMe₂) + HI. It doesn't depend on the face. Its own record lists a doubt.", "r²SCAN+rVV10": 4.56, "HSE06-D3(BJ)": 4.92, "rev-vdW-DF2": 3.98, "RPBE": 3.23, "ωB97M-V": 4.58}, {"member": "LaCl₃(10-10)", "note": "[La's share of the crystal] + HNMe₂ → LaCl₂(NMe₂) + HCl. It doesn't depend on the face.", "r²SCAN+rVV10": 4.75, "HSE06-D3(BJ)": 4.9, "rev-vdW-DF2": 4.35, "RPBE": 2.76, "ωB97M-V": 5.07}, {"member": "MgCl₂(10-14)", "note": "[Mg's share of the crystal] + HNMe₂ → MgCl(NMe₂) + HCl. It doesn't depend on the face.", "r²SCAN+rVV10": 4.35, "HSE06-D3(BJ)": 4.41, "rev-vdW-DF2": 3.93, "RPBE": 3.11, "ωB97M-V": 4.32}, {"member": "MnCl₂(10-14)", "note": "[Mn's share of the crystal] + HNMe₂ → MnCl(NMe₂) + HCl. It doesn't depend on the face.", "r²SCAN+rVV10": 3.6, "HSE06-D3(BJ)": 3.78, "rev-vdW-DF2": 3.03, "RPBE": 2.1, "ωB97M-V": 3.88}, {"member": "NiCl₂(10-14)", "note": "[Ni's share of the crystal] + HNMe₂ → NiCl(NMe₂) + HCl. It doesn't depend on the face.", "r²SCAN+rVV10": 3.28, "HSE06-D3(BJ)": 3.34, "rev-vdW-DF2": 2.58, "RPBE": 1.52, "ωB97M-V": 3.47}, {"member": "NiCl₂(10-14) with one added NiCl₂ unit", "note": "[Ni's share of the crystal] + HNMe₂ → NiCl(NMe₂) + HCl. It doesn't depend on the face.", "r²SCAN+rVV10": 3.28, "HSE06-D3(BJ)": 3.34, "rev-vdW-DF2": 2.58, "RPBE": 1.52, "ωB97M-V": 3.47}, {"member": "α-PdCl₂(110)", "note": "[Pd's share of the crystal] + HNMe₂ → PdCl(NMe₂) + HCl. In r²SCAN+rVV10 another spin of PdCl(NMe₂) lies within 0.3 eV, which the other methods didn't calculate and may prefer. The Pd ion's spin changes, on which methods differ much. It doesn't depend on the face.", "r²SCAN+rVV10": 3.04, "HSE06-D3(BJ)": 3.05, "rev-vdW-DF2": 2.82, "RPBE": 1.62}, {"member": "δ-ZnCl₂(100)", "note": "[Zn's share of the crystal] + HNMe₂ → ZnCl(NMe₂) + HCl. It doesn't depend on the face.", "r²SCAN+rVV10": 2.88, "HSE06-D3(BJ)": 2.92, "rev-vdW-DF2": 2.47, "RPBE": 1.71, "ωB97M-V": 2.86}], "agreement": {"margin": 0.03, "all methods but RPBE": {"on_each_member's_sign": {"agree": 13, "disagree": 0}, "on_each_pair's_order": {"agree": 66, "disagree": 4, "too_close_to_tell": 8}}, "all methods": {"on_each_member's_sign": {"agree": 13, "disagree": 0}, "on_each_pair's_order": {"agree": 60, "disagree": 16, "too_close_to_tell": 2}}, "HSE06-D3(BJ) against r²SCAN+rVV10": {"on_each_member's_sign": {"agree": 13, "disagree": 0}, "on_each_pair's_order": {"agree": 70, "disagree": 0, "too_close_to_tell": 8}, "mean_difference": 0.134, "mean_absolute_difference_as_percent_of_the_mean_size": 3.8, "mean_absolute_difference_in_changes_between_members_as_percent_of_their_mean_size": 12.5}, "rev-vdW-DF2 against r²SCAN+rVV10": {"on_each_member's_sign": {"agree": 13, "disagree": 0}, "on_each_pair's_order": {"agree": 67, "disagree": 4, "too_close_to_tell": 7}, "mean_difference": -0.523, "mean_absolute_difference_as_percent_of_the_mean_size": 14.7, "mean_absolute_difference_in_changes_between_members_as_percent_of_their_mean_size": 17.2}, "ωB97M-V against r²SCAN+rVV10": {"on_each_member's_sign": {"agree": 11, "disagree": 0}, "on_each_pair's_order": {"agree": 49, "disagree": 0, "too_close_to_tell": 6}, "mean_difference": 0.15, "mean_absolute_difference_as_percent_of_the_mean_size": 4.5, "mean_absolute_difference_in_changes_between_members_as_percent_of_their_mean_size": 23.0}, "RPBE against r²SCAN+rVV10": {"on_each_member's_sign": {"agree": 13, "disagree": 0}, "on_each_pair's_order": {"agree": 60, "disagree": 16, "too_close_to_tell": 2}, "mean_difference": -1.51, "mean_absolute_difference_as_percent_of_the_mean_size": 42.4, "mean_absolute_difference_in_changes_between_members_as_percent_of_their_mean_size": 29.2}}}]}